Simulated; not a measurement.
{"formula": "Ca6AgIn5", "space_group": "P2/m", "property": "Bader charges", "method": {"name": "r²SCAN, with Bader's analysis of the density", "program": "our DFT code", "known_error": "In our tests on over 100 crystals, our DFT code's and VASP's mean charges of an element differed by 0.01 e in the median, and by about 0.3 e at most, in perchlorates, where our DFT code's match a calculation with all the electrons."}, "notes": ["Sites are numbered by element in the order of the structure's list, and are given only where an element's atoms differ by 0.05 e or more.", "A Bader charge is not an oxidation state: in a salt it's usually smaller, and in an alloy it also counts how the atoms share the space.", "Our own script averages the atoms' charges, and gives any maximum of the density on a bond between two like atoms of a non-metal or metalloid to those atoms.", "Electrons between the atoms, as in an electride, count as an atom's unless the density has a maximum there."], "structure": {"cell": {"a": 5.371, "b": 7.694, "c": 8.495, "beta": 108.28}, "sites": [["Ca", "2i", 0, 0.2438, 0], ["Ca", "4o", 0.3379, 0.248, 0.6737], ["Ag", "1d", 0.5, 0, 0], ["In", "1e", 0.5, 0.5, 0], ["In", "2m", 0.1681, 0, 0.3399], ["In", "2n", 0.1672, 0.5, 0.3367]], "relaxed_in": "r²SCAN", "starting_structure": "a calculated one from the Alexandria database"}, "values": {"mean_charges_e": {"Ca": 1.31, "Ag": -1.27, "In": -1.32}, "charges_of_unlike_sites_e": {"In1": -1.4, "In2": -1.33, "In3": -1.27}, "mean_basin_volumes_Å3": {"Ca": 15.5, "Ag": 36.2, "In": 40.8}}, "ground_state": {"method": "r²SCAN", "program": "our DFT code", "energy_above_hull_meV_per_atom": 12, "magnetic_order": "none"}, "notes_on_the_results": {"notes": ["The remaining notes are on the crystal's structure and ground state.", "The crystal's structure is within 0.1 Å of space group Cmmm."]}, "run_times": {"this_property": ["Our DFT code, r²SCAN single point with Bader charges (12 atoms, 270 k-points): 12 s on 16 vCPUs (AMD EPYC)."]}}